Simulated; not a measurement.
{"film": "amorphous In–Ga–Zn oxide (In:Ga:Zn = 3:2:1)", "defect": "one H in an oxygen vacancy", "method": "Plane-wave PAW DFT in VASP 6.6.1, with the potentials In_d, Ga_d_GW, Zn, O and H, at 450 eV, in a periodic amorphous cell of about 72 metal atoms, made self-consistent at the one k-point (¼, ¼, ¼). Each run begins with a rough one in PBEsol, which in a charged cell gives a BRMIX warning, as it starts from neutral atoms. Every run is a single point at a structure that r²SCAN relaxed in our DFT code, in a cell that a learned potential had quenched. A defect's structure is a minimum from a search about one site. It needn't be the lowest there, nor its charge the stable one. The cell has one defect for about 100 O, and a uniform background cancels any charge. Its O are matched to the perfect film's by the least movement, which also names any vacant site, and a distance from the defect is from the nearest of that site and its H. r²SCAN and LAK are meta-GGAs, and HSE06 is a screened hybrid. A shift is a core electron's binding energy, as XPS sees it, less its element's mean in the perfect cell. An initial-state shift has no hole, and is that of the depth of r²SCAN's 1s level, for the metals too. A shift with the hole comes from the cost in total energy of taking an electron from one atom's O 1s, In 3d, Ga 2p or Zn 2p shell and out of the cell, while the valence electrons relax, without spin, and the atoms and the other core electrons are held. That cost less the 1s level's depth is set against its mean over eight O, or two atoms of that metal, drawn at random from the perfect cell, and the difference is added to the initial-state shift. A defect's cell is aligned with the perfect one on the levels of the half of the atoms that lie furthest from the defect. The atoms described are any hydroxyl's O, the nearest metal to any H on metal and, where electrons are trapped, the nearby metal or pair of metals whose spheres gain most s electrons in r²SCAN. Beside an H, those must also match the metals that hold the electrons in our DFT code. If that leaves no O or no metal, the most changed one is added, which is that within 4 Å whose 1s level the defect moves most, up or down. In, Ga and Zn count as bonded to O within 2.65, 2.35 and 2.5 Å, and to H within 2.45, 2.2 and 2.25, and H to O within 1.3.", "film's_making": "The film is modelled by 8 cubic, periodic and stoichiometric cells of 174 atoms, with no surface and no hydrogen of their own. A learned potential cooled each from a melt, at 10 K/ps from 1,900 to 700 K, at no pressure. r²SCAN relaxed the cells to zero pressure, though a cube keeps a shear stress of about 1 GPa, and aged them: it put a vacancy (neutral, and +2) or a proton at each O, or a hydride beside each metal atom, relaxed, undid that and relaxed again, and kept any form that was over 0.04 eV lower with no O–O or metal–metal bond. A wider search can still find lower ones. A sputtered or ALD film isn't made so, and its structure may differ.", "known_errors": "An initial-state shift can have the wrong sign beside a defect: in our first 450 or so defects, r²SCAN's hole added 0.4 to 1.0 eV at a hydroxyl, and took 0.3 to 1.0 eV from a metal with trapped electrons, 0.2 ± 0.1 from a hydride's metal and 0.1 ± 0.2 from an O beside a vacancy. Beside a charged defect that was alone, with no free carriers, the shifts would be roughly 0.2 eV higher for each positive charge and lower for each negative one, which can be 100% of them, and that isn't added. The few drawn atoms leave the zero of the shifts with a hole unsure by about 0.04 eV, or 8% of a shift of 0.5 eV. In five defects' cells, a cutoff of 600 eV or four k-points moved r²SCAN's shifts by at most 0.01 eV, or 2% of their mean size. Between gases, such shifts were within about 5% of those of PySCF with all electrons, though each metal had only two or three gases. No larger cell was tried, and no second code has repeated a film.", "lab_check": "Against hydroxyls' measured O 1s shifts in eight crystalline hydroxides and oxyhydroxides, r²SCAN's were 14% (0.16 eV) off on average, mostly too small, which passes our bar of 25%. LAK's and HSE06's were 12% off. In amorphous InGaZnO₄, ZnGa₂O₄ and ZnAl₂O₄, seven separations of O 1s from a metal's line, less the same in that metal's own oxide, were 92% (0.23 eV) off in r²SCAN, which misses that bar, though the sources themselves scatter by 0.1 to 0.3 eV. The shifts of metal–metal bonds in GaSe and InSe had the right sign and were 33% too small, but are too few for a test. No shift at a vacancy or a hydride was checked.", "series": "XPS shifts: single H atoms in oxygen vacancies in amorphous In–Ga–Zn oxide (In:Ga:Zn = 3:2:1)", "cell": {"name": "cell 7, site 80", "atoms_with_no_defect": "In36 Ga24 Zn12 O102", "side_Å": 13.07, "film's_density_g/cm³": 6.15}, "charge": "−1", "hydrogen_is": "H on metal", "metals_about_the_vacant_site_in_the_perfect_film": "In2Ga2", "atoms_within_4_Å_of_the_defect_or_described_below,_by_their_numbers_in_this_cell,_xyz_in_Å": "the vacant site: -0.07 -0.17 -0.26; H 173: 0.00 0.00 0.00; Ga 54: 0.34 1.53 0.58; Ga 46: 1.02 -1.17 0.63; O 126: -0.25 0.46 -2.59; O 84: 1.07 -2.33 -0.83; O 120: -0.05 -1.79 1.92; O 143: 1.63 1.97 -0.70; O 98: 0.62 1.24 2.36; O 170: -0.87 2.60 -0.29; In 5: 1.01 -1.18 -2.74; O 85: 2.76 -0.63 0.70; O 90: -2.36 -2.22 -0.61; O 136: -2.58 0.20 1.70; In 15: -3.47 -0.54 0.00; In 29: 0.30 2.60 -2.28; O 108: 2.92 -0.49 -2.11; Ga 57: 3.13 1.16 -1.31; In 4: -0.12 -0.60 3.54; Ga 50: 0.24 -3.97 -0.14; Ga 42: -1.55 0.21 -3.86; O 164: -3.65 1.34 -1.16; Ga 38: -2.23 -3.79 0.40", "about_this_form": ["A wider search in r²SCAN has since found a lower form at this site and charge.", "In r²SCAN this form's highest filled level lies over the conduction edge or within 0.3 eV of it, so in a larger cell the band may take its electrons.", "Its H is bonded as at charge +1, and metals nearby trap the two further electrons. Except in Ga-rich films with no In, such forms nearly always lie over their site's form at +1 in HSE06, even with the Fermi level at the conduction edge.", "The film doesn't go back once this defect is undone, so its changes include a lasting rearrangement."], "atoms": [{"line": "O 1s of atom 126", "is": "the most changed O within 4 Å", "neighbours_(and_how_many_O_each_metal_has)": "Ga at 1.83 Å (4 O), In at 2.08 Å (5 O), In at 2.23 Å (6 O)", "from_the_defect_Å": 2.41, "in_the_perfect_film": "Ga at 1.86 Å (5 O), In at 2.10 Å (6 O), In at 2.12 Å (6 O)", "moved_from_there_Å": 0.61, "initial-state_shift_in_r²SCAN_eV": 0.4, "of_which_the_change_from_the_perfect_film_eV": 0.94, "shift_with_the_hole_eV": {"r²SCAN": 0.47, "LAK": 0.51, "HSE06": 0.5}}, {"line": "Ga 2p of atom 54", "is": "the nearest metal to an H on metal", "neighbours": "O at 1.82, 1.83 and 1.88 Å; H at 1.67 Å; nearest metal Ga at 2.78 Å", "from_the_defect_Å": 1.67, "in_the_perfect_film": "O at 1.82, 1.86, 1.88 and 1.88 Å; nearest metal Ga at 2.93 Å", "moved_from_there_Å": 0.06, "initial-state_shift_in_r²SCAN_eV": 0.77, "of_which_the_change_from_the_perfect_film_eV": 0.52, "shift_with_the_hole_eV": {"r²SCAN": 0.61, "LAK": 0.61, "HSE06": 0.64}}, {"line": "Ga 2p of atom 38", "is": "a metal with a share of the trapped electrons", "neighbours": "O at 1.88, 1.89 and 1.98 Å; nearest metal Ga at 2.54 Å", "from_the_defect_Å": 4.27, "in_the_perfect_film": "O at 1.85, 1.85, 1.94, 2.07 and 2.07 Å; nearest metal In at 3.05 Å", "moved_from_there_Å": 1.19, "s_electrons_gained_in_r²SCAN": 0.1, "initial-state_shift_in_r²SCAN_eV": 0.01, "of_which_the_change_from_the_perfect_film_eV": 0.45, "shift_with_the_hole_eV": {"r²SCAN": -0.57, "LAK": -0.61, "HSE06": -0.66}}, {"line": "Ga 2p of atom 50", "is": "a metal with a share of the trapped electrons", "neighbours": "O at 1.84, 1.91 and 1.96 Å; nearest metal Ga at 2.54 Å", "from_the_defect_Å": 3.81, "in_the_perfect_film": "O at 1.79, 1.85, 1.88 and 1.91 Å; nearest metal Ga at 3.06 Å", "moved_from_there_Å": 1.2, "s_electrons_gained_in_r²SCAN": 0.09, "initial-state_shift_in_r²SCAN_eV": 0.12, "of_which_the_change_from_the_perfect_film_eV": -0.14, "shift_with_the_hole_eV": {"r²SCAN": -0.45, "LAK": -0.51, "HSE06": -0.52}}], "other_atoms_within_4_Å": {"columns": "the atom (and its neighbours), its distance from the defect in Å, its initial-state shift in r²SCAN, and the change in that from the perfect film, in eV", "rows": ["Ga 46 (3 O and 1 H, was 4 O) 1.68 0.48 0.36", "O 84 (In2Ga2) 2.51 0.58 0.22", "O 120 (InGa2) 2.62 0.01 0.05", "O 143 (InGa2) 2.65 0.44 0.18", "O 98 (In2Ga) 2.74 0.32 0.28", "O 170 (InGa2) 2.75 0.28 0.14", "In 5 (5 O, was 6 O) 2.88 0.61 0.54", "O 85 (InGaZn) 2.92 -0.04 0.17", "O 90 (In2Ga) 3.09 -0.31 0.61", "O 136 (In3) 3.10 0.00 0.21", "In 15 (5 O, was 6 O) 3.44 0.38 0.25", "In 29 (6 O) 3.45 -0.28 0.09", "O 108 (In2GaZn) 3.52 0.62 0.16", "Ga 57 (4 O) 3.58 0.42 0.20", "In 4 (6 O) 3.60 0.52 0.12", "Ga 42 (4 O, was 5 O) 3.90 0.46 0.55", "O 164 (In2Ga2) 3.99 0.55 0.20"]}, "initial-state_shifts_in_r²SCAN_of_the_cell's_101_O": {"mean_change_from_the_perfect_film_of_the_11_within_4_Å_eV": 0.29, "greatest_eV": {"here": 0.83, "at_the_same_sites_in_the_perfect_film": 0.68}, "number_over_+0.8_eV": {"here": 2, "at_the_same_sites_in_the_perfect_film": 0}}, "rough_addition_to_the_shifts_beside_the_defect_if_it_were_alone,_with_no_background_or_free_carriers,_as_a_point_charge_in_the_film's_calculated_static_permittivity_eV": -0.19, "mean_seconds_for_one_hole_on_16_vCPUs,_with_the_last_two_starting_from_r²SCAN's_orbitals": {"the start in PBEsol": 257, "r²SCAN": 386, "LAK": 516, "HSE06": 2883}, "run_times": ["r²SCAN ground state, with core levels and field gradients, in VASP, 2 runs (174 atoms): 661 to 1,096 s each on 16 vCPUs (AMD EPYC, Intel Xeon).", "single points with a core hole in r²SCAN, then LAK, then HSE06, in VASP, 4 runs (174 atoms): 3,460 to 4,702 s each on 16 vCPUs (AMD EPYC, Intel Xeon).", "LAK ground state, with core levels and field gradients, in VASP (174 atoms): 1,236 s on 16 vCPUs (Intel Xeon).", "HSE06 ground state, with core levels and field gradients, in VASP (174 atoms): 3,063 s on 16 vCPUs (AMD EPYC)."]}